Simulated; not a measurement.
{"formula": "LaRhSb2", "space_group": "P4/nmm", "property": "Mössbauer parameters", "of": {"nucleus": "121Sb"}, "method": {"name": "r²SCAN+rVV10", "program": "dft", "known_error": "In our tests its isomer shifts missed 16 measured ones by 0.5 mm/s on average, and its quadrupole couplings missed 83 measured ones of various elements, three of them Sb's, by 10% in the median."}, "notes": ["The parameters are for atoms at rest. Velocities are for the γ ray of 37.13 keV. The coupling is eQVzz, for the ground level's tabulated quadrupole moment Q of −543 mb (Stone, IAEA, INDC(NDS)-0833, 2021). A site's number counts its element's sites in the structure's order.", "The hyperfine field rests on the calculated magnetic order, leaves out its orbital and dipolar parts, and isn't given as a value. At Sb in Pd₂MnSb it was 15% too large (Phys. Rev. C 13, OSTI 7362589).", "The isomer shift is against InSb, from the density at the nucleus by a straight line that is fitted to the measured shifts of 16 sites. In our tests that line put InSb itself at +0.47 mm/s, and not at zero. How well it ranks similar crystals hasn't been tested.", "Spin–orbit coupling is left out, which can move the gradients at and beside Sb. In our tests it moved some heavy elements' by next to nothing, and Bi's in Bi₂Se₃ by over half.", "The gradients are those of the magnetic state, whose order, uneven filling of the orbitals or slight distortion can give a site a gradient or an asymmetry that the structure's symmetry forbids.", "The remaining notes are on the crystal's structure and ground state.", "The magnetic orders were compared without spin–orbit coupling, which is strong on Rh, and can change which is lowest."], "caution": "The crystal's structure or ground state is in some doubt; see the notes after the results.", "structure": {"origin_choice": 2, "cell": {"a": 4.405, "c": 10.318}, "sites": [["La", "2c", 0.25, 0.25, 0.2519], ["Rh", "2a", 0.75, 0.25, 0], ["Sb", "2b", 0.75, 0.25, 0.5], ["Sb", "2c", 0.25, 0.25, 0.8603]], "relaxed_in": "r²SCAN+rVV10", "starting_structure": "a calculated one from the Alexandria database"}, "values": {"sites": {"Sb1": {"isomer_shift_mm_per_s": -1.0, "quadrupole_coupling_mm_per_s": 17.04, "Vzz_1e21_V_per_m2": -38.9, "asymmetry": 0, "Vzz_axis": "along c", "contact_hyperfine_field_T": null}, "Sb2": {"isomer_shift_mm_per_s": 1.33, "quadrupole_coupling_mm_per_s": -0.27, "Vzz_1e21_V_per_m2": 0.62, "asymmetry": 0, "Vzz_axis": "along c", "contact_hyperfine_field_T": null}}, "mean_isomer_shift_mm_per_s": 0.16}, "ground_state": {"method": "r²SCAN+rVV10", "program": "dft", "energy_above_hull_meV_per_atom": 77, "magnetic_order": "ferromagnetic", "kind_of_order_is_decided_in_this_method": false}, "notes_on_the_results": {"notes": ["At Sb1 the calculation gives a contact hyperfine field of −0.1 T, counted as positive along the crystal's net spin moment.", "At Sb2 the calculation gives a contact hyperfine field of +1.4 T, counted as positive along the crystal's net spin moment.", "By Löwdin's projections, Sb1's valence shell holds 1.66 s and 3.40 p electrons, of which the p orbital along the axis of Vzz holds 1.39 electrons, and the two across it 1.00 each on average; Sb2's valence shell holds 1.52 s and 3.46 p electrons, of which the p orbital along the axis of Vzz holds 1.16 electrons, and the two across it 1.15 each on average. These counts move charge from anions to cations, so they compare only between sites with like neighbours, and to about 0.03 electron. In our tests such counts followed large changes of a gradient, but not always those of about 10%. In a few test crystals an s electron was worth about −19 mm/s of shift, and a p electron +1.", "The remaining notes are on the crystal's structure and ground state.", "The magnetic order is undecided, since the lowest states are too close to rank with confidence. DFT often gives a metal weak moments that the real one lacks, so this one's may not be real."]}, "run_times": {"this_property": ["r²SCAN+rVV10 single point with electric field gradients, 2 runs (8 atoms, spin-polarised): 40 s (968 k-points) and 77 s (1,960 k-points) on 16 vCPUs (AMD EPYC).", "r²SCAN+rVV10 single point (8 atoms, 512 k-points, spin-polarised): 33 s on 16 vCPUs (AMD EPYC).", "Together these used 40 vCPU-minutes."]}}